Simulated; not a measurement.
{"formula": "Ba2AuScO6", "space_group": "R-3m", "property": "band gap under pressure", "method": {"name": "r²SCAN, from cells of slightly less and more volume with the shape and atoms relaxed, at 0 K", "program": "dft", "known_error": "In our tests of r²SCAN on nine mostly stiff crystals without moments, the gap's dE/d ln V was on average 1.0 eV from the measured one and its dE/dP 7 meV per GPa, though a soft crystal's error per GPa can be many times that."}, "notes": ["The slopes leave out spin–orbit coupling, which can change them.", "The remaining notes are on the crystal's structure and ground state.", "In our tests on compounds of Rh, Ir, Pd, Pt or Au with oxygen or a halogen, the gap in r²SCAN was typically 30 to 50% narrower than HSE06's, which may itself be too wide."], "caution": "Some of these results are doubtful; see the notes after them.", "structure": {"cell": {"a": 5.856, "c": 29.203}, "sites": [["Ba", "6c", 0, 0, 0.1302], ["Ba", "6c", 0, 0, 0.2852], ["Au", "3a", 0, 0, 0], ["Au", "3b", 0, 0, 0.5], ["Sc", "6c", 0, 0, 0.4065], ["O", "18h", 0.1554, 0.8446, 0.4573], ["O", "18h", 0.161, 0.839, 0.0388]], "relaxed_in": "r²SCAN", "starting_structure": "a calculated one from the Alexandria database"}, "values": {"gap_slope_with_pressure_meV_per_GPa": 32.5, "gap_slope_with_log_volume_eV": -3.86, "least_direct_gap_slope_with_log_volume_eV": -3.78, "hydrostatic_bulk_modulus_GPa": 119}, "ground_state": {"method": "r²SCAN", "program": "dft", "energy_above_hull_meV_per_atom": 21, "band_gap_eV": 2.43, "band_gap_with_spin_orbit_eV": 2.42, "magnetic_order": "none"}, "notes_on_the_results": {"notes": ["With 2% less and more volume (steps of 0.02 in ln V), and the shape and atoms relaxed, the pressure changes by +2.49 and −2.26 GPa, which is a bulk modulus of 119 GPa. Each 1% of volume changes a by 0.34% and c by 0.31%.", "The r²SCAN gap changes by +75 meV when squeezed and by −80 meV when stretched, so dE/d ln V is −3.86 eV and dE/dP is 32.5 meV per GPa.", "The least direct gap changes by +75 meV when squeezed and by −76 meV when stretched, so its dE/d ln V is −3.78 eV and its dE/dP is 31.9 meV per GPa.", "Its elastic constants didn't settle whether the structure is mechanically stable, and these results are for it with its symmetry kept."]}, "run_times": {"this_property": ["r²SCAN relaxation in a fixed cell, 5 runs (20 atoms, 196 k-points): from 12 s (2 steps) to 28 s (5 steps) on 16 vCPUs (Intel Xeon), summing to 94 s.", "r²SCAN single point with band energies, 3 runs (20 atoms, 32 k-points): from 26 s to 33 s (both of those: bands at 22 k-points) on 4 vCPUs (Intel Xeon), summing to 91 s.", "Together these used 31 vCPU-minutes."]}}